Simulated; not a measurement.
{"formula": "CoRh5Al6", "space_group": "Immm", "property": "plasma frequency and Fermi velocity", "method": {"name": "r²SCAN", "program": "The DFT code and BoltzTraP2 26.3.1", "known_error": "In our tests on 28 metals, its plasma frequencies missed the measured ones by 13% in the median and were mostly too high, most of all in the magnets Fe and FeSn, at 1.7 and 2.6 times the measured."}, "notes": ["BoltzTraP2 interpolated the bands from 4016 irreducible k-points. The sums over the Fermi surface are at 300 K, without spin–orbit coupling. The plasma frequency is Drude's, unscreened. All electrons are taken to have one mean free path λ, which isn't calculated. Correlations that make electrons heavier are left out.", "These are the figures of the magnetic order that is given, and can change much with that order.", "The remaining notes are on the crystal's structure and ground state.", "r²SCAN puts the magnetic metals Cr, Fe and Co too low in energy beside many of their compounds, so one that has been made can seem unstable, most of all where that element is among its competing phases.", "r²SCAN can give a metal moments that are too large, or that the real one lacks, and can choose the wrong order."], "values": {"plasma_frequency_eV": 3.59, "rms_fermi_velocity_1e5_m_per_s": 4.87, "resistivity_times_mean_free_path_1e-16_ohm_m2": 22.3, "lowest_plasma_frequency_eV": 3.5, "highest_plasma_frequency_eV": 3.68, "resistivity_times_mean_free_path_along_best_axis_1e-16_ohm_m2": 19.1, "resistivity_times_mean_free_path_along_worst_axis_1e-16_ohm_m2": 24.8}, "structure": {"cell": {"a": 4.185, "b": 5.922, "c": 12.565}, "sites": [["Co", "2a", 0, 0, 0], ["Rh", "2d", 0.5, 0, 0.5], ["Rh", "4i", 0, 0, 0.334], ["Rh", "4j", 0.5, 0, 0.1674], ["Al", "4h", 0, 0.257, 0.5], ["Al", "8l", 0, 0.2465, 0.1641]], "relaxed_in": "r²SCAN", "starting_structure": "a calculated one from the Alexandria database"}, "ground_state": {"method": "r²SCAN", "program": "dft", "energy_above_hull_meV_per_atom": 8, "magnetic_order": "antiferromagnetic"}, "notes_on_the_results": {"notes": ["The plasma frequency is 3.68 eV along b, 3.58 along a and 3.50 along c, with a root mean square of 3.59. On their own k-mesh, these sums have 0.27 states per eV and atom at the Fermi level.", "The resistivity times λ is 19.1 × 10⁻¹⁶ Ω m² along b, 23.8 along a and 24.8 along c, with a harmonic mean of 22.3."]}, "run_times": {"this_property": ["r²SCAN single point with band energies, 24 runs (24 atoms, 288 k-points, spin-polarised): from 44 s (bands at 72 k-points) to 1.9 min (bands at 320 k-points) on 16 vCPUs (AMD EPYC), summing to 30 min.", "BoltzTraP2, band interpolation and Boltzmann transport, 4 runs (24 atoms): from 8 s (18 bands, 72 irreducible k-points) to 23 s (20 bands, 1,352 irreducible k-points) on 4 vCPUs (AMD EPYC), summing to 62 s.", "BoltzTraP2, band interpolation and Boltzmann transport (24 atoms, 20 bands, 4,016 irreducible k-points): 49 s on 32 vCPUs (AMD EPYC).", "Together these used 8.4 vCPU-hours."]}}